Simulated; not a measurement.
{"formula": "Mn3O4", "space_group": "I4_1/amd", "property": "relaxed structure and ground state", "method": {"name": "revPBE+D3", "program": "dft", "in_general": "The crystal is relaxed with density functional theory in a plane-wave PAW code, using revPBE+D3, with spin. That is revPBE, a GGA functional, with the D3(BJ) correction for dispersion forces. DFT starts from a learned potential's guess (PET-MAD or PET-OMat) where that lies near the starting structure, and from the starting structure too where the guess goes far. A few collinear magnetic orders are tried wherever a moment survives, and the relaxation keeps the starting symmetry unless such an order lowers it. All this is at 0 K, for perfectly ordered crystals, without zero-point energy, spin–orbit coupling or a Hubbard U."}, "caution": "Some of these results are doubtful; see the notes after them.", "structure": {"origin_choice": 2, "cell": {"a": 5.736, "c": 9.476}, "sites": [["Mn", "4a", 0, 0.75, 0.125], ["Mn", "8d", 0, 0, 0.5], ["O", "16h", 0, 0.0242, 0.2562]], "relaxed_in": "revPBE+D3", "starting_structure": "a measured one from the Crystallography Open Database", "before_relaxation": {"space_group": "I4_1/amd", "origin_choice": 2, "cell": {"a": 5.769, "c": 9.46}, "sites": [["Mn", "4a", 0, 0.75, 0.125], ["Mn", "8d", 0, 0, 0.5], ["O", "16h", 0, 0.0277, 0.2592]]}}, "values": {"volume_Å3_per_atom": 11.14, "density_g_per_cm3": 4.87, "formation_energy_eV_per_atom": -1.618, "band_gap_eV": 0.84, "least_direct_gap_eV": 0.85, "magnetic_order": "antiferromagnetic", "net_spin_moment_μB_per_formula_unit": 0.0, "largest_atomic_spin_moment_μB": 3.74}, "measured": ["Measured at 295 K: a = 5.769 Å and c = 9.460 Å (Baron et al., American Mineralogist 83, 786, 1998; COD 9001963). The relaxed volume is 1.0% smaller. In the measured cell, the relaxed fractional coordinates put every atom within 0.04 Å of its measured place."], "notes_on_the_results": {"notes": ["Relaxed Mn₃O₄: space group I4_1/amd, 14 atoms in the primitive cell, 11.14 Å³ per atom, 4.87 g/cm³", "Neighbours: Mn1 has 4 O at 2.00 Å [MnO₄ tetrahedron, angles 103 to 113°]. Mn2 has 6 O (4 at 1.93 and 2 at 2.31 Å) [MnO₆ octahedron, uneven bonds, angles 84 to 96°]. O has 4 Mn (2 at 1.93, 1 at 2.00 and 1 at 2.31 Å). The shortest Mn–Mn distance is 2.87 Å.", "Formation energy: −1.618 eV per atom, from antiferromagnetic γ-Mn (space group I4/mmm, not its usual form) and O₂ molecules.", "D3's coefficients for Mn aren't steady in this crystal. As its lengths go from 85% to 102%, their change moves D3's energy by 103 meV per atom, by the program s-dftd3. In our tests of HSE06+D3, crystals in which it moved by over 8 meV per atom typically came out 2% larger in volume than in r²SCAN+rVV10, and others 3% smaller. So this cell and its energy may be false.", "Magnetism: antiferromagnetic, with no net moment. Spins are opposed in all of the Mn2–Mn2 pairs at 2.87 Å and in half at 3.12 Å. The spins form (110) layers 1.0 Å apart, two up and two down. The moments within atomic spheres, whose radii are about 0.4 of each atom's shortest bond and so grow with it, are Mn1 ±3.74, Mn2 ±3.09, O ±0.04 μB.", "This is the lowest state found from 16 collinear starts. On the structure relaxed from parallel spins, rougher runs with fewer k-points give the states these energies in meV per Mn, by the share of pairs that are opposed: this order (all of Mn2–Mn2 at 2.90 Å, half of Mn1–Mn2 at 3.45 Å and all of Mn1–Mn1 at 3.75 Å), −133; 3/4 of Mn2–Mn2 at 2.90 Å, 5/8 of Mn1–Mn2 at 3.45 Å and 1/4 of Mn1–Mn1 at 3.75 Å, −131; half of Mn2–Mn2 at 2.90 Å, 3/4 of Mn1–Mn2 at 3.45 Å and none of Mn1–Mn1 at 3.75 Å, −128; parallel, 0. With each relaxed and with the full k-points, this state lies 147 meV per Mn below parallel spins. The list leaves out further states, from −128 up. In the list, the state at 0 is a metal.", "This order strains the crystal by up to 0.8% and shifts atoms by up to 0.05 Å, which is averaged out in the structure above. Before that averaging, Mn2 has 6 O (4 at 1.91 to 1.96 and 2 at 2.31 to 2.33 Å).", "Band gap (revPBE+D3): 0.84 eV, indirect, from a point near k = (0.31, 0.31, 0) to a point near k = (0.5, 0.5, 0.33). The least direct gap is 0.85 eV, at a point near k = (0.5, 0.5, 0.33). Here k is in the reciprocal axes of the conventional cell."], "on_the_method": {"caveats": ["D3's coefficients for Mn aren't steady in this crystal. As its lengths go from 85% to 102%, their change moves D3's energy by 103 meV per atom, by the program s-dftd3. In our tests of HSE06+D3, crystals in which it moved by over 8 meV per atom typically came out 2% larger in volume than in r²SCAN+rVV10, and others 3% smaller. So this cell and its energy may be false.", "D3's coefficients change steeply with this crystal's size, which may have given it a false cell, energy, modulus or magnetic order."]}}, "run_times": {"this_calculation": ["revPBE+D3 single point, 16 runs (spin-polarised): from 16 s (14 atoms, 5×5×5 k-mesh, light settings) to 90 s (28 atoms, 64 k-points, light settings) on 4 vCPUs (Intel Xeon), summing to 11 min.", "revPBE+D3 single point, 8 runs (spin-polarised): from 24 s (28 atoms, 64 k-points, light settings) to 4.9 min (28 atoms, 128 k-points) on 16 vCPUs (Intel Xeon), summing to 10 min.", "revPBE+D3 relaxation, 5 runs (spin-polarised): from 30 s (14 atoms, 245 k-points, 8 steps) to 3.2 min (28 atoms, 64 k-points, 8 steps) on 16 vCPUs (Intel Xeon), summing to 9.9 min.", "revPBE+D3 single point with band energies, 3 runs (14 atoms, 256 k-points, spin-polarised): from 23 s (bands at 10 k-points) to 58 s (bands at 243 k-points) on 16 vCPUs, summing to 2.1 min.", "s-dftd3, D3 dispersion energies at several volumes (14 atoms): 1 s on 4 vCPUs (AMD EPYC).", "Together these used 6.7 vCPU-hours."]}}